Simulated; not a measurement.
{"material": "amorphous SiO₂/largely crystalline HfO₂ with an oxide layer of 75% Sc and 25% Sm", "family": "dipole layers between amorphous silica and largely crystalline hafnia", "design": {"dopant": "Sm", "codopant": "Sc", "share": 75}, "added_cations_1e14_per_cm2": {"Sc": 5.44, "Sm": 1.81}, "method": "Learned potentials made this structure. NEP89 quenched the two films, and PET-MAD relaxed them, and then, with every mass set to 25 u, melted the middle of the stack at 5000 K, held it at 3200 K for 4.5 ps, cooled it to 1400 K in 9 ps and then to 100 K, and relaxed it. r²SCAN in our DFT code at 500 eV (PAW, Γ point, dipole correction) then relaxed it for up to 12 steps, towards 0.12 eV/Å. Atoms tagged 0 stayed where the potentials put them, and those tagged 2 moved as one body. The undoped stacks' and crystalline oxides' values were calculated beforehand in our DFT code, with the same PAW files. A threshold shift is the vacuum step of a blank, which is the same stack with a layer of HfO₂, less this stack's. The learned potential is poor for open 4f shells, so it melted Y in place of Sm, and only the DFT relaxation tells the two apart. There Sm is trivalent, with its 4f electrons held in the core, so their levels are left out of the gap.", "check_against_measurements": "This method missed its check: for six elements, differences between mean shifts were 0.32 V off, where 0.25 was allowed and predicting no change gives 0.44. That supports a large change's direction, and not its size. The other quantities are unchecked. Measured with Sc alone, in other stacks: −0.05 V for a whole film of its oxide, with fixed charge taken out (Adachi et al., ECS Transactions 11(4), 157, 2007). No measured shift was compared for Sm.", "limits": "There is no silicon channel, gate metal or fixed charge, and the layer was put at the interface by hand. The potentials have no explicit long-range electrostatics. PET-MAD's energies favour large dipoles more than r²SCAN's do, so it probably exaggerates differences between layers. The slab's free faces can set its gap. The melt's height is fixed by an assumed volume for each oxide, which the added thickness mostly repeats.", "note": "This is one small glass. Its step scatters from glass to glass by 0.6 to 1.2 V, depending on the layer, so only the mean of many is a prediction. A state's shares are as our DFT code divides it among the atoms, and another division would give other shares.", "caution": "Some of these results are doubtful; see the notes after them.", "zero_of_the_shifts": "The blank only adds HfO₂ to HfO₂, which should shift nothing, yet its vacuum step lies 0.26 ± 0.05 V from that of the stack with no layer, for an unknown cause. So the zero of these shifts is unsure by about that much, and those from the blank were mostly more negative than the measured ones. This layer's mean shift is negative from the blank and positive from the stack with no layer, so the calculation doesn't show which way it moves a threshold.", "threshold_shift_of_all_cells_V": {"mean": -0.193, "standard_error": 0.064, "cells": 128, "mean_from_the_stack_with_no_layer": 0.072}, "r2SCAN": {"vacuum_step_hafnia_less_silica_eV": -1.562, "slab_gap_eV": 4.212, "highest_filled_state_shares": {"Si": 0.01, "O": 0.93, "Hf": 0.01, "Sm": 0.02, "Sc": 0.02}, "lowest_empty_state_shares": {"Si": 0.0, "O": 0.42, "Hf": 0.58, "Sm": 0.0, "Sc": 0.0}, "threshold_shift_V": -0.29, "largest_force_left_eV_per_angstrom": 0.099, "dopants": {"Sc": {"effective_coordination_number": 4.77, "oxygen_bond_angstrom": 2.042, "share_of_its_oxygens_on_Si": 0.5, "share_of_its_oxygens_on_Hf": 0.5}, "Sm": {"effective_coordination_number": 5.02, "oxygen_bond_angstrom": 2.276, "share_of_its_oxygens_on_Si": 0.33, "share_of_its_oxygens_on_Hf": 0.44}}, "Si_O_Si_bridges": 40, "oxygens_on_one_Si": 15, "O_O_bonds": 0}, "structure_from_the_learned_potentials": {"cell_angstrom": [10.5, 10.5, 29.0], "elements": "Si Si Si O O O O O Si O O O O O O O O O Si O Si O O O Si O O O O O Si O Si O O Si Si O Si Si Si O O O Si O O O Si O O Si O Si Si O O O O O O O O Si O O O Si Si O Si Si Hf O O Hf Hf O Hf O O O O O O Hf O Hf O Hf Hf O O Hf Hf O O O O Hf O O Hf O O O O Hf Hf Hf O Hf O O O O O Hf O O O O O Hf O Hf Hf O Hf O O O Hf O Hf O O O O O Hf O O O Sm O O Sm O Sc Sc O Sc Sc Sc Sc O O O O O O O O", "tags": "10100011001001011011010010101011010110001111011001101101000110010101100012212221222112122222121212221112112111221111212111212122111122222121112111111111111111111111", "positions_angstrom": [[4.635, 8.241, 11.51], [5.356, 6.507, 6.062], [5.587, 1.525, 9.375], [4.18, 5.397, 5.901], [1.628, 4.806, 5.83], [1.114, 8.47, 7.996], [4.744, 2.238, 10.733], [2.575, 3.122, 11.971], [8.049, 5.33, 6.274], [6.78, 2.412, 8.727], [8.0, 4.094, 12.162], [6.089, 2.103, 6.21], [2.906, 4.525, 8.126], [2.401, 2.613, 9.453], [0.042, 10.028, 6.198], [0.152, 4.124, 12.035], [4.836, 7.074, 12.616], [6.75, 5.894, 5.469], [2.847, 5.608, 9.342], [5.382, 9.529, 12.099], [1.043, 8.726, 6.404], [5.348, 7.911, 10.074], [2.514, 9.02, 5.845], [9.442, 9.755, 8.53], [1.236, 1.494, 9.538], [4.476, 9.098, 7.748], [3.05, 8.505, 11.284], [7.927, 3.803, 6.782], [2.087, 0.125, 9.833], [8.487, 1.21, 6.979], [9.222, 4.768, 11.428], [1.6, 5.862, 10.289], [0.017, 8.71, 9.154], [7.709, 3.26, 15.271], [3.513, 2.834, 6.188], [3.37, 3.24, 10.579], [0.989, 2.725, 12.262], [0.571, 7.324, 5.744], [4.574, 1.642, 6.562], [4.758, 7.742, 8.582], [5.189, 2.028, 12.671], [0.442, 1.852, 10.942], [6.278, 0.228, 10.01], [5.718, 8.296, 14.853], [0.358, 5.767, 6.183], [9.58, 6.281, 11.893], [0.542, 8.89, 10.676], [5.62, 6.753, 7.645], [9.351, 6.058, 8.708], [3.907, 4.732, 10.311], [9.08, 4.868, 9.798], [4.083, 9.208, 6.168], [2.66, 4.378, 19.342], [8.746, 2.901, 16.423], [9.804, 0.37, 7.402], [9.56, 7.444, 9.43], [4.896, 7.964, 5.443], [0.142, 5.61, 7.804], [4.504, 1.344, 8.166], [6.59, 1.288, 12.371], [5.436, 5.618, 14.741], [0.369, 1.413, 8.106], [4.37, 0.25, 5.744], [5.833, 6.972, 13.93], [9.456, 5.36, 5.447], [1.715, 10.443, 12.513], [3.315, 7.041, 8.749], [1.893, 9.671, 11.162], [6.682, 10.358, 11.573], [8.207, 6.273, 7.595], [3.06, 4.377, 6.502], [7.349, 2.369, 7.191], [8.102, 8.588, 19.48], [9.835, 5.309, 23.501], [6.338, 8.116, 23.556], [1.093, 8.449, 19.347], [1.089, 9.267, 23.125], [9.837, 0.059, 23.502], [8.086, 4.016, 23.13], [7.91, 4.85, 18.007], [1.087, 7.797, 21.735], [1.085, 5.272, 21.543], [2.836, 5.309, 23.496], [1.102, 2.157, 18.073], [8.098, 10.204, 17.972], [2.837, 1.433, 22.026], [2.926, 9.601, 19.344], [8.089, 9.266, 23.129], [6.334, 2.866, 23.557], [6.336, 1.43, 22.032], [1.086, 4.017, 23.124], [8.084, 2.545, 21.743], [6.318, 7.17, 20.019], [2.838, 6.683, 22.026], [8.093, 3.482, 19.557], [4.595, 0.022, 21.544], [9.977, 4.399, 19.344], [2.838, 8.119, 23.552], [4.592, 5.273, 21.545], [4.587, 4.017, 23.127], [2.845, 1.854, 19.925], [2.879, 7.071, 19.892], [3.01, 5.909, 17.975], [8.088, 7.796, 21.74], [2.072, 5.689, 13.83], [6.306, 4.318, 19.852], [8.086, 5.27, 21.546], [4.305, 8.561, 16.171], [9.557, 6.048, 17.753], [2.834, 0.813, 18.032], [4.589, 7.797, 21.738], [9.835, 1.431, 22.029], [2.317, 4.438, 16.474], [9.765, 1.854, 19.9], [9.824, 7.11, 19.784], [6.453, 1.81, 19.921], [8.086, 0.02, 21.547], [6.327, 0.726, 18.259], [6.336, 5.307, 23.503], [1.055, 10.011, 17.833], [4.632, 7.474, 17.98], [6.225, 9.64, 19.512], [1.085, 0.022, 21.542], [9.912, 0.644, 18.201], [9.84, 8.118, 23.552], [4.56, 8.522, 19.715], [4.59, 9.267, 23.127], [1.085, 2.546, 21.735], [1.042, 3.28, 19.731], [4.631, 2.025, 18.053], [5.284, 3.512, 13.211], [9.893, 9.57, 19.614], [6.338, 6.68, 22.03], [4.587, 2.547, 21.737], [9.836, 6.682, 22.028], [6.337, 0.057, 23.505], [2.838, 0.059, 23.495], [2.492, 1.402, 16.093], [2.835, 2.869, 23.55], [0.548, 7.876, 13.334], [4.541, 3.391, 19.493], [1.185, 7.031, 17.865], [9.837, 2.868, 23.554], [7.934, 7.367, 17.953], [8.962, 8.013, 12.928], [9.902, 4.059, 16.605], [8.026, 9.584, 11.824], [1.246, 7.352, 15.289], [3.32, 6.728, 16.026], [7.01, 4.394, 13.83], [6.341, 5.95, 18.435], [2.701, 9.227, 15.253], [3.493, 4.968, 14.905], [1.062, 2.853, 16.04], [2.46, 0.544, 14.235], [1.126, 6.29, 12.181], [1.038, 2.278, 13.828], [4.692, 10.158, 17.352], [4.125, 1.158, 13.425], [7.939, 2.316, 17.813], [9.811, 6.806, 15.967], [9.748, 1.581, 16.261], [7.35, 6.632, 13.513], [4.718, 4.824, 17.976]]}, "structure_after_r2SCAN": {"cell_angstrom": [10.5, 10.5, 29.0], "elements": "Si Si Si O O O O O Si O O O O O O O O O Si O Si O O O Si O O O O O Si O Si O O Si Si O Si Si Si O O O Si O O O Si O O Si O Si Si O O O O O O O O Si O O O Si Si O Si Si Hf O O Hf Hf O Hf O O O O O O Hf O Hf O Hf Hf O O Hf Hf O O O O Hf O O Hf O O O O Hf Hf Hf O Hf O O O O O Hf O O O O O Hf O Hf Hf O Hf O O O Hf O Hf O O O O O Hf O O O Sm O O Sm O Sc Sc O Sc Sc Sc Sc O O O O O O O O", "tags": "10100011001001011011010010101011010110001111011001101101000110010101100012212221222112122222121212221112112111221111212111212122111122222121112111111111111111111111", "positions_angstrom": [[4.658, 8.304, 11.488], [5.356, 6.507, 6.062], [5.592, 1.512, 9.36], [4.18, 5.397, 5.901], [1.628, 4.806, 5.83], [1.114, 8.47, 7.996], [4.708, 2.228, 10.693], [2.502, 3.163, 11.922], [8.049, 5.33, 6.274], [6.78, 2.412, 8.727], [7.919, 4.038, 12.053], [6.089, 2.103, 6.21], [2.906, 4.525, 8.126], [2.401, 2.638, 9.423], [0.042, 10.028, 6.198], [0.074, 4.249, 11.957], [4.64, 7.111, 12.592], [6.75, 5.894, 5.469], [2.836, 5.614, 9.329], [5.554, 9.456, 12.139], [1.043, 8.726, 6.404], [5.357, 7.914, 10.068], [2.514, 9.02, 5.845], [9.442, 9.755, 8.53], [1.208, 1.557, 9.508], [4.476, 9.098, 7.748], [3.125, 8.726, 11.257], [7.927, 3.803, 6.782], [2.031, 0.186, 9.793], [8.487, 1.21, 6.979], [9.113, 4.842, 11.415], [1.56, 5.867, 10.224], [0.017, 8.71, 9.154], [7.428, 3.25, 15.057], [3.513, 2.834, 6.188], [3.344, 3.272, 10.557], [0.889, 2.856, 12.147], [0.571, 7.324, 5.744], [4.574, 1.642, 6.562], [4.758, 7.742, 8.582], [5.135, 2.01, 12.523], [0.359, 1.969, 10.851], [6.269, 0.223, 10.02], [5.757, 8.271, 14.758], [0.358, 5.767, 6.183], [9.38, 6.354, 11.946], [0.638, 8.811, 10.633], [5.62, 6.753, 7.645], [9.351, 6.058, 8.708], [3.9, 4.755, 10.304], [9.03, 4.898, 9.787], [4.083, 9.208, 6.168], [2.501, 4.665, 19.104], [8.567, 3.08, 16.134], [9.804, 0.37, 7.402], [9.564, 7.445, 9.426], [4.896, 7.964, 5.443], [0.142, 5.61, 7.804], [4.504, 1.344, 8.166], [6.579, 1.331, 12.33], [5.258, 5.598, 14.655], [0.369, 1.413, 8.106], [4.37, 0.25, 5.744], [5.684, 6.929, 13.843], [9.456, 5.36, 5.447], [1.579, 10.578, 12.418], [3.315, 7.041, 8.749], [1.871, 9.749, 11.122], [6.769, 10.387, 11.572], [8.207, 6.273, 7.595], [3.06, 4.377, 6.502], [7.349, 2.369, 7.191], [7.922, 8.876, 19.17], [9.656, 5.668, 23.191], [6.159, 8.475, 23.246], [0.897, 8.728, 19.032], [0.909, 9.626, 22.815], [9.658, 0.418, 23.192], [7.906, 4.375, 22.82], [7.72, 5.142, 17.701], [0.908, 8.156, 21.425], [0.906, 5.632, 21.233], [2.656, 5.668, 23.186], [0.918, 2.4, 17.796], [7.931, 10.471, 17.682], [2.658, 1.792, 21.716], [2.732, 9.898, 19.063], [7.909, 9.625, 22.819], [6.154, 3.225, 23.247], [6.156, 1.789, 21.722], [0.907, 4.376, 22.814], [7.905, 2.904, 21.433], [6.154, 7.498, 19.711], [2.658, 7.042, 21.716], [7.934, 3.81, 19.264], [4.416, 0.381, 21.234], [9.829, 4.717, 18.974], [2.658, 8.478, 23.242], [4.413, 5.632, 21.235], [4.408, 4.376, 22.817], [2.68, 2.157, 19.621], [2.678, 7.392, 19.584], [2.827, 6.175, 17.74], [7.908, 8.155, 21.43], [1.911, 5.886, 13.627], [6.14, 4.642, 19.56], [7.906, 5.629, 21.236], [4.266, 8.764, 15.935], [9.334, 6.348, 17.391], [2.68, 1.089, 17.765], [4.41, 8.156, 21.428], [9.655, 1.79, 21.719], [2.049, 4.735, 16.276], [9.594, 2.186, 19.618], [9.618, 7.418, 19.456], [6.256, 2.151, 19.616], [7.906, 0.38, 21.237], [6.174, 1.016, 17.981], [6.157, 5.666, 23.194], [0.863, 10.251, 17.523], [4.475, 7.74, 17.738], [6.072, 9.974, 19.272], [0.906, 0.381, 21.232], [9.743, 0.918, 17.944], [9.66, 8.477, 23.242], [4.4, 8.864, 19.411], [4.411, 9.626, 22.817], [0.905, 2.905, 21.425], [0.865, 3.578, 19.413], [4.468, 2.29, 17.759], [5.103, 3.516, 13.004], [9.719, 9.874, 19.355], [6.159, 7.039, 21.72], [4.408, 2.906, 21.427], [9.656, 7.041, 21.718], [6.158, 0.416, 23.195], [2.659, 0.418, 23.185], [2.386, 1.708, 15.863], [2.655, 3.228, 23.24], [0.422, 8.103, 13.138], [4.395, 3.663, 19.198], [0.96, 7.263, 17.562], [9.658, 3.227, 23.244], [7.741, 7.661, 17.633], [8.749, 8.063, 13.279], [9.658, 4.306, 16.229], [8.144, 9.692, 11.859], [1.171, 7.609, 15.087], [3.268, 6.941, 15.79], [6.796, 4.39, 13.604], [6.144, 6.234, 18.141], [2.665, 9.46, 15.07], [3.285, 5.134, 14.721], [0.866, 3.086, 15.769], [2.369, 0.742, 14.068], [0.919, 6.515, 11.996], [0.9, 2.423, 13.711], [4.575, 10.382, 17.127], [4.104, 1.084, 13.259], [7.835, 2.575, 17.579], [9.507, 7.169, 15.578], [9.602, 1.792, 15.994], [7.129, 6.485, 13.321], [4.527, 5.09, 17.704]]}, "notes_on_the_results": {"known_limit": "Where our DFT code holds a lanthanide's 4f shell in the core, it uses pslibrary's PAW files with an added f projector. That projector was set by agreement with VASP, so a repeat in VASP isn't wholly independent. "}, "run_times": ["melt and quench of 2 cells with the learned potential PET-MAD, 64 runs (164 atoms): 2,531 to 5,647 s each on 4 vCPUs (AMD EPYC, Intel Xeon).", "r²SCAN relaxation in our DFT code, 128 runs (164 atoms): 131 to 772 s each on 16 vCPUs (AMD EPYC, Intel Xeon).", "HSE06 single point in our DFT code, 4 runs (164 atoms): 539 to 1,003 s each on 16 vCPUs (AMD EPYC, Intel Xeon)."]}